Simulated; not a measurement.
{"title": "the dangling bond of (*Ge)₂(*GeH)Ge• taking Cl from CH₃Cl, on Ge(100)-(2×1), with one H on each dimer atom", "sort": "a dangling bond's halogenation", "process": "chemical etching, by neutral molecules or atoms in a vacuum, with no ions, light or solvent", "equation": "(*Ge)₂(*GeH)Ge• + CH₃Cl(g) → (*Ge)₂(*GeH)GeCl + CH₃(g)", "notation": "A star marks an atom that is bound to the rest of the solid, a dot a dangling bond, and (g) one molecule or atom in the gas.", "surface": "Ge(100)-(2×1), with one H on each dimer atom. On the reacting Ge atom, H was taken off, which leaves a dangling bond.", "molecules": ["CH₃Cl, chloromethane"], "series": [{"series": "A dangling bond takes a halogen from a molecule (the surface: Ge(100)-(2×1), with one H on each dimer atom; the site: 1; the atom's end groups: none; the atom's bonds to the solid: 3)", "what_changes": "the etchant", "here": "CH₃Cl"}, {"series": "A dangling bond takes a halogen from a molecule (the etchant: CH₃Cl; the atom's end groups: none; the atom's bonds to the solid: 3)", "what_changes": "the surface and its site", "here": "Ge(100)-(2×1), with one H on each dimer atom; site 1; (*Ge)₂(*GeH)Ge"}], "method": {"slab": "The slab was cut from the bulk crystal, with 7 atomic layers and an H-capped back. The lowest 2 layers and their H are held. For this record DFT relaxed all but the 32 held atoms of the slab's 79 (Ge₅₆H₂₃), in a periodic cell of 11.31 by 11.31 Å at 90° (1.28 nm²) that is 27.5 Å high. The cell's sides and the held atoms' places were set beforehand, with our DFT code, another plane-wave PAW code.", "dft": "Plane-wave PAW DFT in VASP 6.6.1, with a cutoff of 500 eV, a 2×2 mesh of k-points shifted from Γ by 0.5 and 0.5 of a step, Gaussian smearing of 0.01 eV and a dipole correction. Each gas is one molecule in a box, at the same cutoff. The PAW datasets are VASP's C_GW_new, Cl_h, Ge_GW, Ge_d and H_GW, whose projectors are applied in real space on slabs. Of an element's two, the one with the d shell as valence is for its atoms in the bonds that the search named, those that leave, those bound to N, O or F before the step, and a gas's. Structures were converged on r²SCAN+rVV10's own forces, to 0.045 eV/Å unless a doubt says otherwise, by our optimiser, in which a learned potential only chooses the next point. Each energy is then a single point from a fresh start, with its total moment held at a whole number. Where a closed shell on a slab had orbitals that polarise easily, or a narrow gap, a start with opposed moments was tried too, and a triplet if that won, if the gap was narrow or, in r²SCAN+rVV10, if one atom had filled and empty levels close together. A molecule with a small gap was tried at other total moments. Other methods began from r²SCAN+rVV10's moments, and on a slab kept an open shell's total. The lowest state is given, and that search can miss a lower one. The values in HSE06-D3(BJ), rev-vdW-DF2 and RPBE are such single points on r²SCAN+rVV10's structures, and not those methods' own minima or saddles. RPBE has no dispersion term, so can put a state that dispersion binds, as it does a large adsorbed molecule, far too high. Short launches in RPBE start each run, seed its spins, and print the charges of r²SCAN+rVV10's orbitals, which they then hold still. Their energies and forces, of which VASP can warn, aren't used. HSE06's exact exchange is on VASP's coarser grid (PRECFOCK = Fast), which by an estimate puts about 1% of such cases off by 0.02 to 0.05 eV, or over 10% of a small value.", "search": "Paths were searched with the potential PET-MAD (PET-MAD-S 1.6, learned from r²SCAN without spin), with D3(BJ) added. From 1 choice of reacting atoms it relaxed 112 poses with the bonds half made, tried to climb from 20 of them to saddles, and drove the bonds from 26 other starts, and found 1 path. 2 of the lowest paths were then tried in DFT. The record gives one that runs downhill from the gas if there is one, and otherwise the lowest, preferring those without side reactions. Each saddle has a negative curvature in DFT, and was followed down on both sides. A lower path, or another reaction altogether, may exist. Any barrier between the gas and the path's start wasn't searched for in DFT. Beside those counts, a second search from 40 new starts, with another learned potential, offered DFT two further paths. The path that is given came from it. The lowest product was also sought by a second search, from new starts.", "clusters": "A value “on a cluster” is the slab's in HSE06-D3(BJ), plus the named method's less HSE06-D3(BJ)'s on CH12ClGe4, which is cut from each structure around the reacting atoms, with H on its 8 cut bonds. A gas is its own cluster. Those runs are PySCF's, all-electron and scalar-relativistic (X2C), with density fitting and no counterpoise correction. The functionals are in x2c-TZVPPall with added diffuse functions, and the VV10 and rVV10 terms are evaluated on densities that were converged without them. CCSD(T) is on restricted Hartree–Fock orbitals in x2c-TZVPPall, with a frozen core, and without the empty natural orbitals that MP2 and HSE06 hardly fill. MP2 adds those orbitals and the step to x2c-QZVPPall with diffuse functions, without extrapolating. Whatever the cluster leaves out, such as most of a molecule's binding by dispersion, stays the hybrid's. As a test of the cut, the change from r²SCAN+rVV10 to HSE06-D3(BJ) in the barrier differs by 0.02 eV between cluster and slab, or 4% of that value. In six steps of deposition, ωB97M-V's values on a cluster lay a mean 0.07 eV (6%) from its values on the whole slab in our DFT code, mostly binding more, and 0.19 eV (25%) for one adsorption.", "zero_point_terms": "They are harmonic, from the vibrations of 10 atoms at and around the reacting bonds, with all the others held. DFT's are from central differences of 0.03 Å, which soften the turning of an X–H, so that a free H₂'s or HF's reads up to about 200i cm⁻¹. "}, "known_errors": ["For five abstractions of H from silanes and germane by H or Br atoms in the gas, whose measured activation energies are 0.03 to 0.22 eV, r²SCAN+rVV10 and HSE06-D3(BJ) gave no barrier, and CCSD(T) on r²SCAN+rVV10's paths was 67% too low, so all missed our mark. These checks, and any counts of repeated searches, are from calculations in our DFT code, another code. The quickest 26 of 28 steps that were searched afresh in both codes had the same sort of outcome, though in one a search found only a part of the path. Their r²SCAN+rVV10 barriers and other energies differed by a mean 0.018 eV (under 2%), and by at most 0.05 eV but for two reaction energies (0.13 and 0.28 eV), whose searches probably found different products. The other 2 weren't compared.", "In a random 44 steps with a whole barrier, a harder search from another seed moved that by a mean 0.04 eV (3%), and lowered no highest saddle by over 0.05 eV, but in two it found only a barrier 0.3 or 0.5 eV (5 or 48%) higher. Of eight with a partial or stray path, it lowered one by 1.05 eV (75% of those barriers' mean). Of 11 with no barrier, it gave a saddle in one. ", "Energies are electronic ones, extrapolated to no smearing, with no zero-point, thermal or entropy terms and no spin–orbit coupling. They hold for this slab and coverage, and the slab's size wasn't varied for this case."], "doubts": ["Semilocal DFT spreads an unpaired electron too widely, which usually lowers a radical's barriers, and can remove them."], "reacting_bonds": {"mechanism_searched": "The reacting Ge atom takes Cl from the molecule, whose rest leaves as a radical. Its taking H instead wasn't searched, and may be easier.", "site_and_mechanism": "directly", "bonds_to_form": ["Ge49–Cl84"], "bonds_to_break": ["Cl84–C80"]}, "outcome": "One saddle was found on the path.", "values": [{"quantity": "barrier", "definition": "The energy of the saddle less that of the path's start.", "eV": {"r²SCAN+rVV10": 0.46, "CCSD(T) on a cluster": 0.78, "HSE06-D3(BJ)": 0.63, "rev-vdW-DF2": 0.46, "RPBE": 0.34, "ωB97M-V on a cluster": 0.86}, "agreement": "The slab's 3 methods with dispersion span 0.17 eV, or 37% of r²SCAN+rVV10's value.", "zero_point_term_to_add_eV": {"r²SCAN+rVV10": -0.09}}, {"quantity": "saddle's energy from the gas", "definition": "The energy of the saddle less that of the reactants apart. It's negative where the saddle lies below the gas's level.", "eV": {"r²SCAN+rVV10": 0.21, "CCSD(T) on a cluster": 0.51, "HSE06-D3(BJ)": 0.34, "rev-vdW-DF2": 0.22, "RPBE": 0.53, "ωB97M-V on a cluster": 0.58}, "agreement": "The slab's 3 methods with dispersion agree on the sign, and span 0.13 eV, or 62% of r²SCAN+rVV10's value. RPBE, without dispersion, has the same sign as r²SCAN+rVV10.", "zero_point_term_to_add_eV": {"r²SCAN+rVV10": -0.07}}, {"quantity": "reverse barrier", "definition": "The energy of the saddle less that of the path's end.", "eV": {"r²SCAN+rVV10": 0.4, "CCSD(T) on a cluster": 0.63, "HSE06-D3(BJ)": 0.43, "rev-vdW-DF2": 0.15, "RPBE": 0.28, "ωB97M-V on a cluster": 0.64}, "agreement": "The slab's 3 methods with dispersion span 0.28 eV, or 70% of r²SCAN+rVV10's value.", "zero_point_term_to_add_eV": {"r²SCAN+rVV10": 0.08}}, {"quantity": "largest rise", "definition": "Each method's own largest rise from one state to a later one, between the reactants and the products, among the states that it calculated. In r²SCAN+rVV10 it's from the path's start to the saddle.", "eV": {"r²SCAN+rVV10": 0.46, "CCSD(T) on a cluster": 0.78, "HSE06-D3(BJ)": 0.63, "rev-vdW-DF2": 0.46, "RPBE": 0.53, "ωB97M-V on a cluster": 0.86}, "agreement": "The slab's 3 methods with dispersion span 0.17 eV, or 37% of r²SCAN+rVV10's value.", "zero_point_term_to_add_eV": {"r²SCAN+rVV10": -0.09}}, {"quantity": "adsorption energy", "definition": "The energy of the path's start less that of the reactants apart. It's negative where the gas binds, before it reacts. Only places near the reacting sites were searched.", "eV": {"r²SCAN+rVV10": -0.24, "CCSD(T) on a cluster": -0.27, "HSE06-D3(BJ)": -0.29, "rev-vdW-DF2": -0.24, "RPBE": 0.19, "ωB97M-V on a cluster": -0.28}, "agreement": "The slab's 3 methods with dispersion agree on the sign, and span 0.05 eV, or 21% of r²SCAN+rVV10's value. RPBE, without dispersion, has the opposite sign to r²SCAN+rVV10.", "zero_point_term_to_add_eV": {"r²SCAN+rVV10": 0.02}}, {"quantity": "reaction energy", "definition": "The energy of the products apart less that of the reactants apart. It's negative where the step releases energy. The surface after was relaxed from this path's end, and may not be in its lowest form.", "eV": {"r²SCAN+rVV10": -0.14, "CCSD(T) on a cluster": -0.08, "HSE06-D3(BJ)": -0.03, "rev-vdW-DF2": 0.14, "RPBE": 0.21, "ωB97M-V on a cluster": -0.01}, "agreement": "The slab's 3 methods with dispersion disagree on the sign, and span 0.28 eV, or 200% of r²SCAN+rVV10's value. RPBE, without dispersion, has the opposite sign to r²SCAN+rVV10.", "zero_point_term_to_add_eV": {"r²SCAN+rVV10": -0.18}}, {"quantity": "reaction energy before anything leaves", "definition": "The energy of the path's end less that of the reactants apart.", "eV": {"r²SCAN+rVV10": -0.18, "CCSD(T) on a cluster": -0.13, "HSE06-D3(BJ)": -0.09, "rev-vdW-DF2": 0.07, "RPBE": 0.25, "ωB97M-V on a cluster": -0.06}, "agreement": "The slab's 3 methods with dispersion disagree on the sign, and span 0.25 eV, or 139% of r²SCAN+rVV10's value. RPBE, without dispersion, has the opposite sign to r²SCAN+rVV10.", "zero_point_term_to_add_eV": {"r²SCAN+rVV10": -0.15}}, {"quantity": "desorption energy of what leaves", "definition": "The energy of the products apart less that of the path's end. It includes the surface's relaxation afterwards, and no barrier to it was searched for.", "eV": {"r²SCAN+rVV10": 0.04, "CCSD(T) on a cluster": 0.05, "HSE06-D3(BJ)": 0.05, "rev-vdW-DF2": 0.07, "RPBE": -0.04, "ωB97M-V on a cluster": 0.05}, "agreement": "The slab's 3 methods with dispersion agree on the sign, and span 0.03 eV. RPBE, without dispersion, has the opposite sign to r²SCAN+rVV10.", "zero_point_term_to_add_eV": {"r²SCAN+rVV10": -0.03}}], "rate_constants": {"about": "log₁₀ of rates in s⁻¹ over one saddle at one site, by harmonic transition-state theory. Each takes its method's energies, and r²SCAN+rVV10's quantum vibrations of the atoms that the zero-point terms cover, with those under 50 cm⁻¹ raised to that. The spread is that of the methods with dispersion. It isn't the whole error, since tunnelling, other paths, anharmonic motion and the other atoms' entropy are left out. None is given where a barrier is too low for the theory, or from a molecule that the method binds by under 3kT. They haven't been checked against measurements, and aren't rates of growth or etching.", "tables": [{"of": "From the gas over the saddle. It's for a free site and an ideal gas at 1 Torr, and holds while adsorbed molecules mostly desorb again. None is given where they would mostly fill the site.", "rates": [{"celsius": 25, "log10_per_second": {"r²SCAN+rVV10": 0.0, "CCSD(T) on a cluster": -5.0, "HSE06-D3(BJ)": -2.2, "rev-vdW-DF2": -0.1, "RPBE": -5.4, "ωB97M-V on a cluster": -6.1}, "spread_in_decades": 6.1}, {"celsius": 250, "log10_per_second": {"r²SCAN+rVV10": 1.6, "CCSD(T) on a cluster": -1.3, "HSE06-D3(BJ)": 0.3, "rev-vdW-DF2": 1.5, "RPBE": -1.5, "ωB97M-V on a cluster": -1.9}, "spread_in_decades": 3.5}, {"celsius": 600, "log10_per_second": {"r²SCAN+rVV10": 2.7, "CCSD(T) on a cluster": 1.0, "HSE06-D3(BJ)": 2.0, "rev-vdW-DF2": 2.7, "RPBE": 0.9, "ωB97M-V on a cluster": 0.6}, "spread_in_decades": 2.1}]}, {"of": "From the path's start over the saddle. The molecule can desorb instead, so this doesn't rank gases by how readily they react.", "rates": [{"celsius": 25, "log10_per_second": {"r²SCAN+rVV10": 6.0, "CCSD(T) on a cluster": 0.5, "HSE06-D3(BJ)": 3.0, "rev-vdW-DF2": 5.9, "RPBE": null, "ωB97M-V on a cluster": -0.8}, "spread_in_decades": 6.8}, {"celsius": 250, "log10_per_second": {"r²SCAN+rVV10": 8.9, "CCSD(T) on a cluster": 5.7, "HSE06-D3(BJ)": 7.2, "rev-vdW-DF2": 8.8, "RPBE": null, "ωB97M-V on a cluster": 5.0}, "spread_in_decades": 3.9}, {"celsius": 600, "log10_per_second": {"r²SCAN+rVV10": 10.5, "CCSD(T) on a cluster": 8.6, "HSE06-D3(BJ)": 9.5, "rev-vdW-DF2": null, "RPBE": null, "ωB97M-V on a cluster": 8.2}}]}]}, "notes": ["A separate search over sites and conformers found no product of this equation alone that lies more than 0.05 eV below this path's."], "states": {"about": "All of these are r²SCAN+rVV10's, unless a key names another method. An atom's number is its place in the cell, and a bonded neighbour is any atom within about 1.3 times the sum of the covalent radii, which at a saddle can be a mere contact. Energies count from the surface before the step, with any arriving gas far away. An imaginary wavenumber is from DFT's curvature along a direction that the optimiser's model gave, so its size is roughly a lower limit. Stiff vibrations are the harmonic ones above 1300 cm⁻¹, of the atoms around the reacting bonds alone. An atom's moment is that within its Voronoi cell. A slab's gap and edges are those of the whole thin slab at its k-points, surface states and underside included, so they aren't the material's own. Those points omit Γ, so they can overstate even the slab's gap, and serve only to compare states. Where a molecule has no bound empty level, its LUMO is a state of its box. The dipole is the whole cell's, and is positive where its positive end is on top. Bader's charges are left out where their basins were doubtful, and on a slab with covalent bonds between like atoms, where their signs can mislead. Hirshfeld's are on another scale, and are usually several times smaller. ", "in_order": [{"state": "the surface before the step", "is": "a minimum", "stiff_vibrations_per_cm": [2075], "bonded_neighbours_Å": {"Ge49": "Ge41 2.46, Ge42 2.46, Ge52 2.52"}, "hirshfeld_charges_e": {"Ge49": 0.01}, "moments_muB": {"cell": 1.0, "Ge49": 0.58}, "gap_eV": {"r²SCAN+rVV10": 0.75, "HSE06-D3(BJ)": 1.09}, "band_edges_from_the_vacuum_eV": {"r²SCAN+rVV10": {"highest_filled": -4.93, "lowest_empty": -4.18}, "HSE06-D3(BJ)": {"highest_filled": -5.11, "lowest_empty": -4.02}}, "dipole_e_Å": -0.04}, {"state": "the arriving gas", "is": "a molecule of CH₃Cl", "lengths_Å": {"Cl84–C80": 1.78}, "stiff_vibrations_per_cm": [1367, 1470, 1471, 3061, 3165, 3166], "bonded_neighbours_Å": {"C80": "H81 1.09, H82 1.09, H83 1.09, Cl84 1.78", "Cl84": "C80 1.78"}, "hirshfeld_charges_e": {"C80": -0.07, "Cl84": -0.09}, "homo_lumo_gap_eV": {"r²SCAN+rVV10": 7.01, "HSE06-D3(BJ)": 7.53}}, {"state": "the path's start", "is": "a minimum", "energy_eV": -0.24, "lengths_Å": {"Ge49–Cl84": 3.83, "Cl84–C80": 1.79}, "stiff_vibrations_per_cm": [1358, 1458, 1462, 2069, 3054, 3157, 3162], "bonded_neighbours_Å": {"Ge49": "Ge42 2.46, Ge41 2.46, Ge52 2.52", "C80": "H82 1.09, H81 1.09, H83 1.09, Cl84 1.79", "Cl84": "C80 1.79"}, "hirshfeld_charges_e": {"Ge49": 0.01, "C80": -0.07, "Cl84": -0.02}, "moments_muB": {"cell": 1.0, "Ge49": 0.57}, "gap_eV": {"r²SCAN+rVV10": 0.75, "HSE06-D3(BJ)": 1.1}, "dipole_e_Å": 0.22}, {"state": "the saddle", "is": "a saddle", "energy_eV": 0.21, "lengths_Å": {"Ge49–Cl84": 2.43, "Cl84–C80": 2.14}, "angles_deg": {"C80–Cl84–Ge49": 173}, "imaginary_wavenumber_per_cm": 329, "stiff_vibrations_per_cm": [1416, 1416, 2081, 3085, 3244, 3248], "bonded_neighbours_Å": {"Ge49": "Cl84 2.43, Ge41 2.45, Ge42 2.45, Ge52 2.53", "C80": "H82 1.08, H81 1.08, H83 1.08, Cl84 2.14", "Cl84": "C80 2.14, Ge49 2.43"}, "hirshfeld_charges_e": {"Ge49": 0.07, "C80": -0.09, "Cl84": -0.1}, "moments_muB": {"cell": 1.0, "C80": 0.38, "Ge49": 0.27}, "gap_eV": {"r²SCAN+rVV10": 1.0, "HSE06-D3(BJ)": 1.28}, "dipole_e_Å": 0.1}, {"state": "the path's end", "is": "a minimum", "energy_eV": -0.18, "lengths_Å": {"Ge49–Cl84": 2.19, "Cl84–C80": 3.21}, "stiff_vibrations_per_cm": [1388, 1392, 2087, 3100, 3283, 3287], "bonded_neighbours_Å": {"Ge49": "Cl84 2.19, Ge42 2.45, Ge41 2.45, Ge52 2.51", "C80": "H82 1.08, H83 1.08, H81 1.08", "Cl84": "Ge49 2.19"}, "hirshfeld_charges_e": {"Ge49": 0.1, "C80": -0.12, "Cl84": -0.15}, "moments_muB": {"cell": 1.0, "C80": 0.72}, "gap_eV": {"r²SCAN+rVV10": 1.39, "HSE06-D3(BJ)": 1.75}, "dipole_e_Å": -0.23}, {"state": "the surface after the step", "is": "a minimum", "lengths_Å": {"Ge49–Cl84": 2.19}, "stiff_vibrations_per_cm": [2090], "bonded_neighbours_Å": {"Ge49": "Cl84 2.19, Ge41 2.45, Ge42 2.45, Ge52 2.51", "Cl84": "Ge49 2.19"}, "hirshfeld_charges_e": {"Ge49": 0.1, "Cl84": -0.17}, "gap_eV": {"r²SCAN+rVV10": 1.39, "HSE06-D3(BJ)": 1.75}, "band_edges_from_the_vacuum_eV": {"r²SCAN+rVV10": {"highest_filled": -5.22, "lowest_empty": -3.83}, "HSE06-D3(BJ)": {"highest_filled": -5.42, "lowest_empty": -3.67}}, "dipole_e_Å": -0.24}, {"state": "the leaving gas", "is": "a molecule of CH₃", "stiff_vibrations_per_cm": [1394, 1396, 3105, 3289, 3291], "bonded_neighbours_Å": {"C80": "H83 1.08, H82 1.08, H81 1.08"}, "hirshfeld_charges_e": {"C80": -0.12}, "moments_muB": {"molecule": 1.0, "C80": 0.74}, "homo_lumo_gap_eV": {"r²SCAN+rVV10": 3.83, "HSE06-D3(BJ)": 4.4}}]}, "structures": {"about": "Positions in Å of the reacting groups and the atoms that hold them, with the vacuum along +z. The minima and saddles are r²SCAN+rVV10's. The slab is periodic in its plane, so two bonded atoms may be printed a cell apart.", "the path's start": "Ge41 4.33 4.18 14.02; Ge42 7.14 6.99 14.04; Ge49 6.18 5.12 15.33; Ge52 7.97 3.35 15.28; C80 4.74 9.24 18.59; H81 4.12 8.53 19.14; H82 5.46 9.72 19.24; H83 4.12 9.98 18.09; Cl84 5.63 8.33 17.33", "the saddle": "Ge41 4.32 4.16 14.01; Ge42 7.15 7.00 14.02; Ge49 6.19 5.12 15.27; Ge52 7.97 3.34 15.28; C80 4.53 6.67 19.23; H81 4.02 5.80 19.63; H82 5.40 7.01 19.77; H83 3.88 7.45 18.84; Cl84 5.40 5.88 17.44", "the path's end": "Ge41 4.30 4.15 14.01; Ge42 7.17 7.02 14.01; Ge49 6.20 5.11 15.21; Ge52 7.97 3.34 15.29; C80 4.16 7.21 19.65; H81 3.74 6.24 19.88; H82 5.15 7.46 20.00; H83 3.61 7.90 19.04; Cl84 5.63 5.68 17.25"}, "run_times": ["search for the step's paths with the learned potential PET-MAD and D3(BJ) (84 atoms): 4,834 s on 16 vCPUs (AMD EPYC).", "starts for a second search with the learned potential PET-MAD and D3(BJ) (84 atoms): 244 s on 8 vCPUs (AMD EPYC).", "searches for saddles and their ends with a learned potential, and not DFT (84 atoms): 63 s on one shared H100.", "single points on a second search's paths with the learned potential PET-MAD and D3(BJ) (84 atoms): 61 s on 4 vCPUs (Intel Xeon).", "search for the lowest product with the learned potential PET-MAD and D3(BJ) (84 atoms): 75 s on 16 vCPUs (Intel Xeon).", "first guesses at the step's saddles with the learned potential PET-MAD and D3(BJ) (84 atoms): 190 s on 16 vCPUs (Intel Xeon).", "relaxations with a learned potential, and not DFT (80 atoms): 4 s on one shared H100.", "checks of the proposed structures with the learned potential PET-MAD and D3(BJ) (84 atoms): 28 s on 8 vCPUs (Intel Xeon).", "single points of a molecule or a capped cluster in HSE06-D3(BJ), ωB97M-V, r²SCAN+rVV10, in a triple-zeta basis, in PySCF, 7 runs (4 to 18 atoms): 18 to 401 s each on 8 vCPUs (AMD EPYC, Intel Xeon).", "CCSD(T) of a molecule or a capped cluster in a triple-zeta basis, with MP2 in a quadruple-zeta one, in PySCF, 2 runs (13 to 14 atoms): 497 to 1,801 s each on 16 vCPUs (AMD EPYC, Intel Xeon).", "CCSD(T) of a molecule or a capped cluster in a triple-zeta basis, with MP2 in a quadruple-zeta one, in PySCF, 2 runs (4 to 5 atoms): 11 to 16 s each on 8 vCPUs (Intel Xeon).", "CCSD(T) of a molecule or a capped cluster in a triple-zeta basis, with MP2 in a quadruple-zeta one, in PySCF, 3 runs (18 atoms): 4,142 to 5,375 s each on 32 vCPUs (AMD EPYC, Intel Xeon)."]}